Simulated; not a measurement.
{"formula": "CaMgAg", "space_group": "Pnma", "property": "shifts of the vibrations at Γ with pressure", "method": {"name": "harmonic modes at Γ, from force constants by perturbation theory in r²SCAN, in cells with 2% less and more volume, with the shape and atoms relaxed", "program": "The DFT code, with our own scripts for the modes and their slopes", "known_error": "In our only test on a metal, Sb, the slope was nearly twice the measured one, while in 14 insulators without moments, half of 62 measured slopes, all under 10 cm⁻¹ per GPa, were met within 0.4."}, "notes": ["A Grüneisen parameter is −d ln ν/d ln V, and a slope is that times the frequency over the bulk modulus, both at zero pressure and 0 K.", "In our tests, two codes' Grüneisen parameters differed by up to 0.15 for lines above 170 cm⁻¹, and mostly by up to 0.4 for those from 90 to 150, and none under 90 was compared. For a line near 90 cm⁻¹ that pressure softens fast, they were −5.9 and −4.4.", "In our tests on 20 non-magnetic metals in r²SCAN, 1.5 times the k-points along each axis changed the highest line's Grüneisen parameter by 3% or less in 18, and by 10 and 14% in the other two.", "The k-points can move a metal's low modes far: in our tests a denser mesh raised one by half in one metal, and made a large imaginary one real in another."], "caution": "Some of these results are doubtful; see the notes after them.", "structure": {"cell": {"a": 7.528, "b": 4.453, "c": 8.883}, "sites": [["Ca", "4c", 0.0358, 0.25, 0.1762], ["Mg", "4c", 0.1374, 0.25, 0.5593], ["Ag", "4c", 0.2651, 0.25, 0.8714]], "relaxed_in": "r²SCAN", "starting_structure": "a calculated one from the Materials Cloud three-dimensional crystals database, as copied in the data set Massive Atomic Diversity"}, "values": {"highest_mode_slope_cm-1_per_GPa": 7.8, "highest_mode_gruneisen_parameter": 1.46, "least_gruneisen_parameter_of_modes_from_50_cm-1": 0.9, "modes": [{"frequency_cm-1": 64, "symmetry": "Ag", "allowed_in": "Raman", "gruneisen_parameter": 0.9, "slope_cm-1_per_GPa": 1.5, "kinetic_energy_and_motion": "Ag 93%"}, {"frequency_cm-1": 66, "symmetry": "B1u", "allowed_in": "infrared", "gruneisen_parameter": 0.9, "slope_cm-1_per_GPa": 1.5, "kinetic_energy_and_motion": "Ag 87%"}, {"frequency_cm-1": 70, "symmetry": "Ag", "allowed_in": "Raman", "gruneisen_parameter": 1.4, "slope_cm-1_per_GPa": 2.3, "kinetic_energy_and_motion": "Ag 80%, Ca 16%"}, {"frequency_cm-1": 80, "symmetry": "B1g", "allowed_in": "Raman", "gruneisen_parameter": 1.2, "slope_cm-1_per_GPa": 2.3, "kinetic_energy_and_motion": "Ag 92%"}, {"frequency_cm-1": 80, "symmetry": "Au", "allowed_in": "neither Raman nor infrared", "gruneisen_parameter": 1.5, "slope_cm-1_per_GPa": 2.9, "kinetic_energy_and_motion": "Ag 96%"}, {"frequency_cm-1": 81, "symmetry": "B3g", "allowed_in": "Raman", "gruneisen_parameter": 1.7, "slope_cm-1_per_GPa": 3.2, "kinetic_energy_and_motion": "Ag 97%"}, {"frequency_cm-1": 83, "symmetry": "B3u", "allowed_in": "infrared", "gruneisen_parameter": 1.6, "slope_cm-1_per_GPa": 3.2, "kinetic_energy_and_motion": "Ag 98%"}, {"frequency_cm-1": 86, "symmetry": "B2g", "allowed_in": "Raman", "gruneisen_parameter": 1.8, "slope_cm-1_per_GPa": 3.8, "kinetic_energy_and_motion": "Ag 98%"}, {"frequency_cm-1": 91, "symmetry": "B2g", "allowed_in": "Raman", "gruneisen_parameter": 1.4, "slope_cm-1_per_GPa": 3.1, "kinetic_energy_and_motion": "Ag 99%"}, {"frequency_cm-1": 109, "symmetry": "B3u", "allowed_in": "infrared", "gruneisen_parameter": 1.6, "slope_cm-1_per_GPa": 4.2, "kinetic_energy_and_motion": "Ca 85%"}, {"frequency_cm-1": 120, "symmetry": "B1u", "allowed_in": "infrared", "gruneisen_parameter": 2.1, "slope_cm-1_per_GPa": 6.1, "kinetic_energy_and_motion": "Ca 54%, Ag 37%"}, {"frequency_cm-1": 127, "symmetry": "Ag", "allowed_in": "Raman", "gruneisen_parameter": 1.8, "slope_cm-1_per_GPa": 5.5, "kinetic_energy_and_motion": "Ca 75%, Ag 17%"}, {"frequency_cm-1": 131, "symmetry": "B3u", "allowed_in": "infrared", "gruneisen_parameter": 2.0, "slope_cm-1_per_GPa": 6.2, "kinetic_energy_and_motion": "Ca 55%, Ag 35%"}, {"frequency_cm-1": 135, "symmetry": "Au", "allowed_in": "neither Raman nor infrared", "gruneisen_parameter": 1.5, "slope_cm-1_per_GPa": 4.7, "kinetic_energy_and_motion": "Ca 100%"}, {"frequency_cm-1": 136, "symmetry": "B2u", "allowed_in": "infrared", "gruneisen_parameter": 1.8, "slope_cm-1_per_GPa": 6.0, "kinetic_energy_and_motion": "Ca 53%, Ag 36%"}, {"frequency_cm-1": 141, "symmetry": "B1g", "allowed_in": "Raman", "gruneisen_parameter": 1.6, "slope_cm-1_per_GPa": 5.2, "kinetic_energy_and_motion": "Ca 80%"}, {"frequency_cm-1": 143, "symmetry": "B2g", "allowed_in": "Raman", "gruneisen_parameter": 1.8, "slope_cm-1_per_GPa": 6.1, "kinetic_energy_and_motion": "Ca 80%, Mg 18%"}, {"frequency_cm-1": 146, "symmetry": "B1u", "allowed_in": "infrared", "gruneisen_parameter": 1.7, "slope_cm-1_per_GPa": 5.9, "kinetic_energy_and_motion": "Ca 59%, Mg 33%"}, {"frequency_cm-1": 154, "symmetry": "Ag", "allowed_in": "Raman", "gruneisen_parameter": 1.5, "slope_cm-1_per_GPa": 5.4, "kinetic_energy_and_motion": "Ca 85%"}, {"frequency_cm-1": 156, "symmetry": "B3g", "allowed_in": "Raman", "gruneisen_parameter": 1.4, "slope_cm-1_per_GPa": 5.5, "kinetic_energy_and_motion": "Ca 100%"}, {"frequency_cm-1": 164, "symmetry": "B2g", "allowed_in": "Raman", "gruneisen_parameter": 1.4, "slope_cm-1_per_GPa": 5.4, "kinetic_energy_and_motion": "Ca 97%"}, {"frequency_cm-1": 178, "symmetry": "Au", "allowed_in": "neither Raman nor infrared", "gruneisen_parameter": 1.36, "slope_cm-1_per_GPa": 5.8, "kinetic_energy_and_motion": "Mg 96%"}, {"frequency_cm-1": 183, "symmetry": "B3u", "allowed_in": "infrared", "gruneisen_parameter": 1.69, "slope_cm-1_per_GPa": 7.4, "kinetic_energy_and_motion": "Mg 79%, Ca 19%"}, {"frequency_cm-1": 183, "symmetry": "B1u", "allowed_in": "infrared", "gruneisen_parameter": 1.78, "slope_cm-1_per_GPa": 7.8, "kinetic_energy_and_motion": "Mg 57%, Ca 43%"}, {"frequency_cm-1": 193, "symmetry": "B2u", "allowed_in": "infrared", "gruneisen_parameter": 1.38, "slope_cm-1_per_GPa": 6.4, "kinetic_energy_and_motion": "Mg 75%, Ca 24%"}, {"frequency_cm-1": 197, "symmetry": "Ag", "allowed_in": "Raman", "gruneisen_parameter": 1.68, "slope_cm-1_per_GPa": 8.0, "kinetic_energy_and_motion": "Mg 92%"}, {"frequency_cm-1": 200, "symmetry": "B2g", "allowed_in": "Raman", "gruneisen_parameter": 1.55, "slope_cm-1_per_GPa": 7.5, "kinetic_energy_and_motion": "Mg 95%"}, {"frequency_cm-1": 207, "symmetry": "B1u", "allowed_in": "infrared", "gruneisen_parameter": 1.76, "slope_cm-1_per_GPa": 8.8, "kinetic_energy_and_motion": "Mg 79%, Ca 15%"}, {"frequency_cm-1": 209, "symmetry": "B3u", "allowed_in": "infrared", "gruneisen_parameter": 1.61, "slope_cm-1_per_GPa": 8.1, "kinetic_energy_and_motion": "Mg 81%, Ca 17%"}, {"frequency_cm-1": 211, "symmetry": "B3g", "allowed_in": "Raman", "gruneisen_parameter": 1.5, "slope_cm-1_per_GPa": 7.6, "kinetic_energy_and_motion": "Mg 97%"}, {"frequency_cm-1": 218, "symmetry": "Ag", "allowed_in": "Raman", "gruneisen_parameter": 1.62, "slope_cm-1_per_GPa": 8.5, "kinetic_energy_and_motion": "Mg 84%"}, {"frequency_cm-1": 220, "symmetry": "B2g", "allowed_in": "Raman", "gruneisen_parameter": 1.64, "slope_cm-1_per_GPa": 8.6, "kinetic_energy_and_motion": "Mg 84%, Ca 16%"}, {"frequency_cm-1": 224, "symmetry": "B1g", "allowed_in": "Raman", "gruneisen_parameter": 1.46, "slope_cm-1_per_GPa": 7.8, "kinetic_energy_and_motion": "Mg 86%"}], "bulk_modulus_GPa": 42, "percent_change_of_axes_for_1_percent_of_volume": {"a": 0.41, "b": 0.23, "c": 0.36}}, "ground_state": {"method": "r²SCAN", "program": "dft", "energy_above_hull_meV_per_atom": 0, "magnetic_order": "none"}, "notes_on_the_results": {"notes": ["If it's really a metal, free electrons largely hide the infrared lines.", "A separate calculation of its harmonic spectrum, by frozen waves, found no imaginary mode at its own wavevectors."]}, "run_times": {"this_property": ["r²SCAN relaxation in a fixed cell, 8 runs (12 atoms, 320 k-points): from 11 s (1 step) to 35 s (3 steps) on 16 vCPUs (AMD EPYC), summing to 2.4 min.", "r²SCAN DFPT Γ-point phonons with their ground state, 3 runs (12 atoms, 320 k-points): 17 to 18 min each on 16 vCPUs (AMD EPYC), summing to 53 min.", "Together these used 15 vCPU-hours."]}}